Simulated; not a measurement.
{"property": "capture of carriers at a defect's level", "host": "zinc-blende ZnSe", "formula": "ZnSe", "space_group": "F-43m", "defect": "Cr on a site of Zn", "symbol": "Cr_Zn", "level": "(+1/0)", "series": ["Capture at the levels of Cr_Zn in zinc-blende ZnSe", "Capture at the (+1/0) level of Cr_Zn in zinc-blende ZnSe, alone and with a neighbouring defect", "Capture at the (+1/0) level of defects on a site of Zn in zinc-blende ZnSe", "Capture at the (+1/0) level of Cr on a cation's site, in several hosts"], "method": "Every value is calculated by DFT, and not measured, in our plane-wave PAW DFT code. Each is under its method's name: the screened hybrid HSE06; DD-r²SCAN, which is r²SCAN with a share of 1/ε∞ = 0.156 of unscreened exact exchange; the middle-range hybrid HISS; or plain r²SCAN, whose gap is too narrow. The cell has 216 sites, on r²SCAN's lattice, with one mean-value k-point and smooth cutoffs centred on 390 eV (HSE06 and HISS) and 480 eV (DD-r²SCAN and r²SCAN). The defect's runs and the band edges take large frozen cores for Se. Each charge's start came from a search of many sites, shapes and spins in r²SCAN and HSE06. HSE06 relaxed those starts. To find two states that a downhill path joins, one charge's structure is then given the other charge and relaxed. Each method relaxed both states at those spins, and followed each along the line through the minima, with closed shells kept unpolarised. Lower electronic states were searched for at both minima's structures, and not at the other points. The points take a looser SCF tolerance than the default, which moved a test's energy by under 0.2 meV. Where the carrier leaves its orbital on the defect, the difference of the two curves is extended as a straight line. Levels have Kumagai and Oba's correction (Phys. Rev. B 89, 195205), and count from that method's own band edges. The ions beyond the cell are added, as a second vibration that a point charge displaces, to the relaxation energies, Huang–Rhys factors, light, barriers and cross-sections. Cross-sections follow Alkauskas, Yan and Van de Walle (Phys. Rev. B 90, 075202), on each method's anharmonic curves. All take HSE06's electron–phonon coupling with the bands within 26 meV of the edge, uncorrected for the cell's charge, and a point charge's Sommerfeld factor at HSE06's harmonic mean mass. That analysis is by our own code. There is no spin–orbit coupling, dispersion term, vibrational entropy or narrowing of the gap by vibrations.", "lab_check": {"result": "This kind missed most of the marks that were set before it was compared with measurements. Only its levels passed. The figures are HSE06's, mostly for Si, Ge and GaN, and no gate oxide or silicon nitride was checked.", "levels": "Passed in HSE06 and DD-r²SCAN, and missed in the other two. 55 of 57 were found, and missed by 0.13 eV on average (10% of the gap), and by up to 0.67. DD-r²SCAN's missed by 0.13, HISS's by 0.18 and r²SCAN's by 0.28. Differences within a host missed by 0.14 eV, which is 90% of their mean size, though those over 0.2 eV had the right sign in 93% of pairs. The only three in oxides (Ga₂O₃ and ZnO) were all about 0.4 eV too shallow (34 to 71% of their depth). HSE06's gaps of GaN and AlN are 8% too narrow, and the other hybrids' 5 to 16% too wide. Oxides' gaps may be further off.", "relaxation_energies": "Missed. 20 were too large by 0.17 eV on average (53% of the measured mean), as an offset and not a factor, and the other hybrids' were larger still. In GaN about 0.07 eV of that comes from how the measured ones are defined. Changes within a host were good to 28%, and those over 0.1 eV had the right sign in 96% of pairs. Ten phonon energies were 37% too low, largely as they leave out the ions beyond the cell.", "light": "Missed. All 16 energies were too low, by 0.45 eV on average (17%; DD-r²SCAN's missed by 12% and HISS's by 11%) and by up to 1.3 in ZnO, though changes over 0.2 eV within a host all had the right sign. Ten widths in GaN were within 11% on average, but their order was unreliable.", "cross_sections": "Missed badly. 30 of 44 got a value. The 16 that release under three times their relaxation energy were off by a median factor of 10, and by up to 10⁵. The other 14 were off by a median factor of about 6,000, and by up to 10¹⁰ or more, nearly all too low, as were all 7 at attractive centres.", "barriers": "Missed. The cross-sections' own had a value for only 11, which missed by 0.02 eV on average, or as much as their size. Of the 16 classical barriers on the curves, 8 were under 0.1 eV, and the rest were 0.12 to 2.3 eV. So a high barrier or a small cross-section here doesn't show that the real capture is slow."}, "known_error": "A random sample, of 69 levels of 25 defects, was repeated in HSE06 in a cell about twice as large, at one k-point. In gaps over 2 eV the levels moved by 0.3% of the gap on average, the relaxation energies by 1.5% of their mean and the barriers by 5% of theirs. In narrower gaps those were 1.3%, 7% and 27%, the last mostly in a few cases. Cross-sections typically moved under twofold, but at worst by over 10⁵ (in Ge). By the later, fuller set of those repeats, about one in nine distances between the minima, and one in seven Huang–Rhys factors, moved by 10% or more. Searching 26 crossings in all coordinates changed their barriers by about 20% of their mean, and lowered 5 by over 0.1 eV. In a small cell, VASP's HSE06 repeated 172 sums of the two relaxation energies to 0.3% of their mean in the wider gaps, and to 0.5% in the narrower. In one more it ended in another electronic state, and was 55% higher. A barrier that rests on an extended curve is rough. Searching 47 defects again, with three times the random moves, found a state that was over 0.1 eV lower at 5 of their 154 stable charges (3%), all in oxides.", "definitions": "Q is the mass-weighted distance along the straight line from the higher charge's minimum (x = 0) to the lower's (x = 1). A charge's relaxation energy is its energy at the other's structure above its own minimum. Its phonon energy is from the cell's curvature along Q about that minimum, and its Huang–Rhys factor counts the phonons in its relaxation. A barrier on the curves is the least classical energy at which the two states meet, with the carrier at its band's edge. Tunnelling or a crossing off the line can make a real activation energy far lower, and a repulsive centre's field adds to it. Marcus's is (released − λ)²/4λ, for the mean relaxation energy λ, where the two are within twofold. A capture is inverted if it releases more than the final charge's relaxation energy. Light's energies are vertical ones, between the level and that band's edge. They're given where they lie in the gap and both charges keep the carrier on the defect, and don't show that it glows. A width is at half height, for a Gaussian. It takes one vibration along the line for all those in the cell, and so is narrower than they would give wherever soft and stiff ones both take part. A cross-section is for direct capture by many phonons alone, into one final structure, and is the coefficient over √(3kT/m), with the density-of-states mass. It leaves out capture through excited or hydrogen-like states, other vibrations, Auger capture and light, so a real one can be far larger. The carrier is taken to be in its band, though many oxides trap holes by themselves. A host's atom between the sites, with an empty site beside it, has sometimes just swung aside by about 1 Å, with its bonds whole. A small v is a vacancy.", "band_gap_eV": {"HSE06": 2.42, "DD-r²SCAN": 2.81, "HISS": 2.86, "r²SCAN": 1.88}, "level_above_valence_band_eV": {"HSE06": 0.46, "DD-r²SCAN": 0.64, "HISS": 0.32, "r²SCAN": 0.5}, "distance_between_the_minima_u½Å": {"HSE06": 3.37, "DD-r²SCAN": 3.28, "HISS": 3.27, "r²SCAN": 3.07}, "longest_move_of_an_atom_Å": {"HSE06": 0.18, "DD-r²SCAN": 0.17, "HISS": 0.18, "r²SCAN": 0.16}, "part_of_each_relaxation_energy_from_ions_beyond_the_cell_eV": 0.06, "states": [{"charge": 1, "net_spin_μB": 3, "structure_in_HSE06": "One Cr lies on a 4-fold site of Zn, with 4 Se at 2.43 to 2.44 Å.", "relaxation_energy_eV": {"HSE06": 0.33, "DD-r²SCAN": 0.34, "HISS": 0.37, "r²SCAN": 0.26}, "phonon_energy_meV": {"HSE06": 14, "DD-r²SCAN": 15, "HISS": 16, "r²SCAN": 14}, "Huang_Rhys_factor": {"HSE06": 21.0, "DD-r²SCAN": 21.0, "HISS": 22.0, "r²SCAN": 17.0}}, {"charge": 0, "net_spin_μB": 4, "structure_in_HSE06": "One Cr lies on a 4-fold site of Zn, with 4 Se at 2.51 to 2.52 Å.", "relaxation_energy_eV": {"HSE06": 0.36, "DD-r²SCAN": 0.36, "HISS": 0.4, "r²SCAN": 0.29}, "phonon_energy_meV": {"HSE06": 15, "DD-r²SCAN": 15, "HISS": 16, "r²SCAN": 14}, "Huang_Rhys_factor": {"HSE06": 22.0, "DD-r²SCAN": 21.0, "HISS": 23.0, "r²SCAN": 18.0}}], "electron_capture": {"reaction": "Cr_Zn(+1) + e⁻ → Cr_Zn(0)", "centre": "attractive", "energy_released_eV": {"HSE06": 1.96, "DD-r²SCAN": 2.17, "HISS": 2.54, "r²SCAN": 1.38}, "barrier_rests_on_an_extended_curve_in": "HSE06, DD-r²SCAN, HISS and r²SCAN", "barrier_on_the_curves_eV": {"HISS": "over 2.5"}, "Marcus's_barrier_eV": {"HSE06": 1.91, "DD-r²SCAN": 2.37, "HISS": "over 2.5", "r²SCAN": 1.1}, "emitted_light_eV": {"HSE06": 1.61, "DD-r²SCAN": 1.81, "HISS": 2.13, "r²SCAN": 1.09}, "its_width_at_0_K_eV": {"HSE06": 0.19, "DD-r²SCAN": 0.19, "HISS": 0.21, "r²SCAN": 0.17}, "absorbed_light_that_frees_the_carrier_eV": {"HSE06": 2.29, "DD-r²SCAN": 2.5, "r²SCAN": 1.64}, "doubts_on_the_cross_section": "In HSE06 the capture releases over three times its relaxation energy, where one vibration gives far too little, and other routes usually take over. The coupling along the line is very weak, as it is where symmetry forbids it, so other vibrations, or a band just past the edge, may carry the capture. An attractive centre often captures much faster through its hydrogen-like states.", "direct_multiphonon_cross_section_at_300_K_cm²": {"HSE06": "under 1e-24", "DD-r²SCAN": "under 1e-24", "HISS": "under 1e-24", "r²SCAN": "under 1e-24"}, "in_HSE06": {"coupling_eV_per_u½Å": 0.0, "coupling_taken_at": "Cr_Zn(0)", "Sommerfeld_factor_at_300_K": 6.3}}, "hole_capture": {"reaction": "Cr_Zn(0) + h⁺ → Cr_Zn(+1)", "centre": "neutral", "energy_released_eV": {"HSE06": 0.46, "DD-r²SCAN": 0.64, "HISS": 0.32, "r²SCAN": 0.5}, "barrier_rests_on_an_extended_curve_in": "HSE06, DD-r²SCAN and r²SCAN", "barrier_on_the_curves_eV": {"HSE06": 0.01, "DD-r²SCAN": 0.08, "HISS": 0.0, "r²SCAN": 0.06}, "Marcus's_barrier_eV": {"HSE06": 0.01, "DD-r²SCAN": 0.06, "HISS": 0.0, "r²SCAN": 0.04}, "emitted_light_eV": {"HSE06": 0.12, "DD-r²SCAN": 0.31, "r²SCAN": 0.24}, "its_width_at_0_K_eV": {"DD-r²SCAN": 0.18, "r²SCAN": 0.15}, "absorbed_light_that_frees_the_carrier_eV": {"HSE06": 0.81, "DD-r²SCAN": 1.0, "HISS": 0.73, "r²SCAN": 0.79}, "direct_multiphonon_cross_section_at_300_K_cm²": {"HSE06": 1.4e-14, "DD-r²SCAN": 1.9e-15, "HISS": 1.2e-14, "r²SCAN": 3.3e-15}, "its_range_among_the_hybrids_in_decades": 0.9, "in_HSE06": {"coupling_eV_per_u½Å": 0.011, "coupling_taken_at": "Cr_Zn(+1)", "Sommerfeld_factor_at_300_K": 1.0, "coefficient_at_300_K_cm³_per_s": 1.7e-07, "cross_section_cm²": {"150 K": 1.7e-14, "450 K": 1.1e-14}, "its_activation_energy_near_300_K_eV": -0.01}}, "agreement_between_methods": {"the_level_lies": {"in the gap's lower half": "HSE06, DD-r²SCAN, HISS and r²SCAN"}, "the_lower_barrier_on_the_curves_is": {"the hole's": "HSE06, DD-r²SCAN, HISS and r²SCAN"}, "the_electron's_capture_is": {"inverted": "HSE06, DD-r²SCAN, HISS and r²SCAN"}, "the_hole's_capture_is": {"inverted": "HSE06, DD-r²SCAN and r²SCAN", "not inverted": "HISS"}, "range_of_λ_among_the_hybrids_as_percent_of_its_mean": 12}, "atoms_in_HSE06": {"orbital_that_takes_the_carrier": "By Löwdin's projections at x = 0.5 and one k-point, which can make like atoms differ, it has 53% on Cr1 (mostly d), 15% on Se2 (mostly p) and 15% on Se3 (mostly p), and 2% on the half of the atoms that is furthest from the defect.", "bonds_and_near_distances_that_change_most_Å_from_+1_to_0": ["Se4–Cr1 2.438 → 2.519", "Zn2–Se3 2.518 → 2.438", "Zn1–Se2 2.518 → 2.438", "Se2–Cr1 2.435 → 2.515", "Se3–Cr1 2.435 → 2.514", "Se1–Cr1 2.432 → 2.510"], "columns": "atom | place at x = 0, in Å from the defect's middle | move to x = 1, in Å | moments at x = 0 and 1, in μB | Bader charges likewise", "nearest_atoms": ["Cr1 | 0.00 0.00 0.00 | 0.01 0.01 -0.13 | 3.14 3.71 | 1.28 1.15", "Se1 | 1.49 1.49 1.22 | 0.00 0.00 0.03 | -0.01 0.04 | -0.90 -0.93", "Se2 | -1.35 1.37 -1.49 | -0.13 0.12 -0.02 | -0.06 0.04 | -0.84 -0.93", "Se3 | 1.37 -1.35 -1.49 | 0.12 -0.13 -0.02 | -0.06 0.04 | -0.84 -0.93", "Se4 | -1.49 -1.49 1.24 | 0.01 0.00 0.02 | 0.00 0.04 | -0.91 -0.93", "Zn1 | -2.84 2.85 -0.09 | -0.05 0.05 -0.02 | 0.00 0.01 | 0.85 0.85", "Zn2 | 2.85 -2.84 -0.09 | 0.05 -0.05 -0.02 | 0.00 0.01 | 0.85 0.85"]}, "curves_in_HSE06": {"columns": "x | Q in u½Å | the cell's energy in eV above its own minimum, of Cr_Zn(+1) | of Cr_Zn(0). Brackets mark a point that the curve leaves out, as one charge's electrons are changing their state there or before it, and a dash one that wasn't obtained.", "points": ["-2.98 | -10.07 | 2.615 | –", "-2.21 | -7.45 | 1.406 | –", "-1.45 | -4.90 | 0.603 | (1.666)", "-0.71 | -2.39 | 0.142 | 0.845", "0.00 | 0.00 | 0.000 | 0.295", "0.25 | 0.84 | 0.017 | 0.167", "0.50 | 1.69 | 0.068 | 0.075", "0.75 | 2.53 | 0.154 | 0.019", "1.00 | 3.37 | 0.271 | 0.000", "1.68 | 5.68 | (0.696) | 0.143", "2.40 | 8.10 | – | 0.604", "3.12 | 10.54 | – | 1.401", "3.89 | 13.12 | – | 2.597"]}, "host_crystal": {"primitive_cell_Å": ["2.8333 -2.8333 0.0000", "-2.8333 0.0000 -2.8333", "2.8333 2.8333 0.0000"], "supercell_matrix": [[-3, 0, 3], [-3, 0, -3], [-3, -6, -3]], "nearest_image_Å": 17, "means_over_directions_in_r²SCAN": {"optical_permittivity": 6.41, "static_permittivity": 9.46, "mean_longitudinal_optical_phonon_meV": 31}, "masses_of_one_band_and_valley_in_HSE06": {"electron": {"density_of_states": 0.13, "harmonic_mean": 0.13}, "hole": {"density_of_states": 0.92, "harmonic_mean": 0.28}}}, "run_times": ["HSE06 relaxation and search for lower electronic states in our DFT code, 3 runs (216 atoms): 91 to 142 s each on one H100.", "HSE06 in our DFT code: both charges' relaxations, the points of both curves, and the searches for lower electronic states (216 atoms): 740 s on one H100.", "HSE06 relaxation of the perfect supercell, and band edges in the primitive cell, in our DFT code (216 atoms): 18 s on one H100.", "HSE06 electron–phonon couplings with the band edges in our DFT code (216 atoms): 444 s on one H100.", "DD-r²SCAN in our DFT code: both charges' relaxations, the points of both curves, and the searches for lower electronic states (216 atoms): 1,259 s on one H100.", "DD-r²SCAN relaxation of the perfect supercell, and band edges in the primitive cell, in our DFT code (216 atoms): 18 s on one H200.", "HISS in our DFT code: both charges' relaxations, the points of both curves, and the searches for lower electronic states (216 atoms): 997 s on one H100.", "HISS relaxation of the perfect supercell, and band edges in the primitive cell, in our DFT code (216 atoms): 29 s on one H100.", "r²SCAN in our DFT code: both charges' relaxations, the points of both curves, and the searches for lower electronic states (216 atoms): 5,735 s on 32 vCPUs (Intel Xeon 6975P-C).", "r²SCAN relaxation of the perfect supercell, and band edges in the primitive cell, in our DFT code (216 atoms): 65 s on 32 vCPUs (Intel Xeon)."]}